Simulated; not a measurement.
{"formula": "RhCuSb6", "space_group": "C2/m", "property": "plasma frequency and Fermi velocity", "method": {"name": "r²SCAN+rVV10", "program": "The DFT code and BoltzTraP2 26.3.1", "known_error": "In our tests on 28 metals, its plasma frequencies missed the measured ones by 13% in the median and were mostly too high, most of all in the magnets Fe and FeSn, at 1.7 and 2.6 times the measured."}, "notes": ["BoltzTraP2 interpolated the bands from 2858 irreducible k-points. The sums over the Fermi surface are at 300 K, without spin–orbit coupling. The plasma frequency is Drude's, unscreened. All electrons are taken to have one mean free path λ, which isn't calculated. Correlations that make electrons heavier are left out."], "structure": {"cell": {"a": 13.166, "b": 9.287, "c": 9.348, "beta": 134.68}, "sites": [["Rh", "4e", 0.25, 0.25, 0], ["Cu", "4f", 0.25, 0.25, 0.5], ["Sb", "4i", 0.1531, 0, 0.3111], ["Sb", "4i", 0.1613, 0, 0.0096], ["Sb", "8j", 0.0015, 0.3444, 0.8444], ["Sb", "8j", 0.1543, 0.158, 0.6568]], "relaxed_in": "r²SCAN+rVV10", "starting_structure": "a calculated one from the Alexandria database"}, "values": {"plasma_frequency_eV": 3.11, "rms_fermi_velocity_1e5_m_per_s": 4.91, "resistivity_times_mean_free_path_1e-16_ohm_m2": 26.9, "lowest_plasma_frequency_eV": 2.8, "highest_plasma_frequency_eV": 3.33, "resistivity_times_mean_free_path_along_best_axis_1e-16_ohm_m2": 23.4, "resistivity_times_mean_free_path_along_worst_axis_1e-16_ohm_m2": 31.2}, "ground_state": {"method": "r²SCAN+rVV10", "program": "dft", "energy_above_hull_meV_per_atom": 76, "magnetic_order": "none"}, "notes_on_the_results": {"notes": ["The plasma frequency is 3.33 eV at 5° from c, 3.17 along b and 2.80 at 5° from the normal to the bc plane, with a root mean square of 3.11. On their own k-mesh, these sums have 0.39 states per eV and atom at the Fermi level.", "The resistivity times λ is 23.4 × 10⁻¹⁶ Ω m² at 15° from c, 27.1 along b and 31.2 at 15° from the normal to the bc plane, with a harmonic mean of 26.9."]}, "run_times": {"this_property": ["r²SCAN+rVV10 single point with band energies, 12 runs (16 atoms, 105 k-points): from 25 s (bands at 57 k-points) to 2.5 min (bands at 952 k-points) on 16 vCPUs, summing to 16 min.", "BoltzTraP2, band interpolation and Boltzmann transport, 5 runs (16 atoms, 6 bands): from 3 s (375 irreducible k-points) to 47 s (2,858 irreducible k-points) on 4 vCPUs (AMD EPYC), summing to 66 s.", "Together these used 4.4 vCPU-hours."]}}